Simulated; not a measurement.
{"formula": "La5Rh15B4", "space_group": "P4/mmm", "property": "relaxed structure and formation energy", "method": {"name": "r²SCAN", "program": "dft", "known_error": "On alloys and other crystals with few anions or none in our tests, it missed measured formation enthalpies by 0.05 eV per atom and volumes by 1.5% on average. Its competing phases and elements may have used any of our builds. Put on one zero, their energies agreed within 0.13 meV per atom in nine of ten, but about one magnetic run in fifty ended in another state."}, "notes": ["A learned potential took the relaxation's first steps, and DFT finished it. No distortion of lower symmetry was looked for, except any that an order of spins or orbitals brings, so the crystal may be unstable against one.", "The hull is built from a list of measured and predicted phases of these elements, in the same method. Most of those were relaxed by a learned potential and then loosely by DFT, which in a few left the potential's cell as it was.", "In our tests the cohesive energies of 22 transition metals missed by 0.4 eV per atom on average, and a compound carries its elements' errors in proportion.", "The states at the Fermi level are averaged over about 0.1 eV.", "A label such as La1 counts that element's sites, in the structure's order.", "The formation energy is relative to double hcp La, fcc Rh and α-rhombohedral B.", "Our list of phases has no other structure of this formula, so none was compared.", "The relaxed crystal is itself among the listed phases, one from the Materials Project."], "caution": "Some of these results are doubtful; see the notes after them.", "values": {"formation_energy_eV_per_atom": -0.67, "energy_above_hull_meV_per_atom": 33, "cohesive_energy_eV_per_atom": 5.92, "band_gap_eV": 0.0, "states_at_fermi_level_per_eV_per_atom": 0.76, "unenhanced_sommerfeld_coefficient_mJ_per_K2_per_mol_of_atoms": 1.8, "density_g_per_cm3": 10.02, "volume_Å3_per_atom": 15.75, "magnetic_order": "ferromagnetic", "kind_of_order_is_decided_in_this_method": false, "net_moment_μB_per_formula_unit": 1.1, "dimensions_of_bonding": 3, "is_polar": false, "nearest_neighbours_Å": {"Rh–B": 2.06, "Rh–Rh": 2.83, "La–Rh": 2.91}, "neighbours": {"La1 and La2": "12 Rh at 2.99 to 3.01 Å [cuboctahedron]", "La3": "12 Rh (4 at 2.91, 4 at 3.00 and 4 at 3.01 Å) [cuboctahedron]", "Rh1, Rh3, Rh5 and Rh6": "2 B at 2.13 to 2.22 Å (171 to 180° apart), 8 Rh at 2.95 to 3.08 Å and 4 La at 2.99 to 3.01 Å", "Rh2": "8 Rh (4 at 2.83 and 4 at 3.01 Å) and 4 La at 2.91 Å [cuboctahedron]", "Rh4": "1 B at 2.06 Å, 8 Rh (4 at 2.83 and 4 at 3.08 Å) and 4 La at 3.01 Å", "B1 and B2": "6 Rh at 2.06 to 2.22 Å [BRh₆ octahedron, angles 85 to 95°]"}, "shortest_distances_of_other_pairs_Å": {"La–La": 3.97}, "lowest_mixture_of_other_formulas": [{"formula": "LaRh3B", "space_group": "Pm-3m", "share_of_atoms": 0.833, "formation_energy_eV_per_atom": -0.733, "structure_is_from": "the Materials Project"}, {"formula": "LaRh3", "space_group": "P6_3/mmc", "share_of_atoms": 0.167, "formation_energy_eV_per_atom": -0.553, "structure_is_from": "the Materials Project"}], "energy_above_that_mixture_meV_per_atom": 33}, "structure": {"cell": {"a": 4.26, "c": 20.833}, "sites": [["La", "1a", 0, 0, 0], ["La", "2g", 0, 0, 0.2025], ["La", "2g", 0, 0, 0.4047], ["Rh", "1c", 0.5, 0.5, 0], ["Rh", "2e", 0, 0.5, 0.5], ["Rh", "2h", 0.5, 0.5, 0.2052], ["Rh", "2h", 0.5, 0.5, 0.4104], ["Rh", "4i", 0, 0.5, 0.1016], ["Rh", "4i", 0, 0.5, 0.3034], ["B", "2h", 0.5, 0.5, 0.103], ["B", "2h", 0.5, 0.5, 0.3116]], "relaxed_in": "r²SCAN", "before_relaxation": {"source": "a calculated one from the Materials Project", "space_group": "P4/mmm", "cell": {"a": 4.29, "c": 21.134}, "sites": [["La", "1a", 0, 0, 0], ["La", "2g", 0, 0, 0.2004], ["La", "2g", 0, 0, 0.4043], ["Rh", "1c", 0.5, 0.5, 0], ["Rh", "2e", 0, 0.5, 0.5], ["Rh", "2h", 0.5, 0.5, 0.2022], ["Rh", "2h", 0.5, 0.5, 0.4046], ["Rh", "4i", 0, 0.5, 0.1004], ["Rh", "4i", 0, 0.5, 0.3017], ["B", "2h", 0.5, 0.5, 0.1009], ["B", "2h", 0.5, 0.5, 0.3055]]}}, "notes_on_the_results": {"notes": ["The magnetic order is undecided, since the lowest states are too close to rank with confidence. DFT often gives a metal weak moments that the real one lacks, so this one's may not be real."]}, "run_times": {"relaxation_and_ground_state": ["The learned potential PET-MAD, first guess at the structure, which DFT may not use (24 atoms): 12 s on 4 vCPUs (Intel Xeon).", "r²SCAN single point, 14 runs: from 28 s (24 atoms, 98 k-points, light settings) to 11 min (48 atoms, 128 k-points, spin-polarised) on 4 vCPUs, summing to 35 min.", "r²SCAN single point (48 atoms, 50 k-points, spin-polarised, light settings): 8 s on one H100 GPU.", "r²SCAN relaxation (24 atoms, 98 k-points, spin-polarised, 5 steps): 1.9 min on 4 vCPUs (AMD EPYC 9R45).", "r²SCAN single point with band energies (24 atoms, 256 k-points, bands at 77 k-points, spin-polarised): 4.4 min on 4 vCPUs (AMD EPYC).", "Together these used 2.8 vCPU-hours and 8 s of an H100."]}}